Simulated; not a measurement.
{"material": "amorphous Zr₆₇Sc₂₁Hf₁₂ oxynitride with 49% N", "nominal_atomic_percent": {"Hf": 4.76, "N": 29.57, "O": 30.78, "Sc": 8.33, "Zr": 26.57}, "how_its_cells_were_made": "The learned potential PET-MAD-S 1.6 cooled 6 melts of about 99 atoms (starting temperature 3900 to 4400 K) at 87 to 290 K/ps, with its pressure corrected to DFT's, to 45% of their starting temperature, and then to 300 K in a few ps. VASP, in r²SCAN+rVV10 without spin, then relaxed each glass's atoms and volume at 0 K. Springs kept the hot anions from pairing. So fast a quench leaves more disorder than a real glass has, and the composition may really crystallise or unmix.", "cell": "Number 2 of 6. One cell's values scatter about the glass's.", "atoms_in_the_cell": {"Hf": 4, "N": 29, "O": 30, "Sc": 9, "Zr": 26}, "structure": {"method": "A learned potential's quench, last relaxed in r²SCAN+rVV10 by our DFT code.", "cubic_cell_side_angstrom": 10.921, "positions_angstrom": {"Hf": [[10.85, 0.28, 5.32], [9.11, 5.81, 9.03], [2.63, 0.8, 3.15], [6.46, 8.18, 9.63]], "N": [[10.22, 5.31, 5.25], [7.48, 6.91, 8.31], [9.65, 8.32, 5.18], [6.83, 9.19, 2.52], [3.72, 2.14, 1.93], [1.92, 8.66, 9.02], [10.05, 10.42, 7.3], [4.09, 7.36, 3.88], [5.17, 0.81, 6.84], [6.1, 1.49, 10.53], [7.05, 2.95, 4.9], [7.62, 9.57, 10.8], [10.35, 7.19, 8.08], [4.84, 6.17, 6.79], [8.07, 4.25, 7.56], [8.97, 4.36, 10.74], [6.37, 4.51, 10.3], [9.46, 0.18, 3.75], [2.4, 5.47, 8.09], [0.73, 3.35, 0.11], [4.79, 9.05, 8.86], [4.63, 10.53, 0.95], [1.51, 1.62, 4.66], [3.98, 7.74, 0.76], [9.85, 2.32, 5.57], [10.61, 10.2, 10.13], [8.08, 1.64, 8.26], [2.62, 2.68, 7.4], [3.21, 5.36, 1.77]], "O": [[4.85, 6.53, 9.44], [3.63, 10.0, 3.6], [6.92, 8.91, 5.69], [9.19, 7.26, 10.51], [5.31, 3.56, 7.55], [7.44, 9.54, 8.22], [7.24, 6.15, 4.74], [1.11, 9.99, 3.9], [10.75, 4.42, 8.21], [0.99, 4.26, 2.81], [3.41, 3.53, 10.44], [1.86, 10.5, 6.47], [5.83, 4.38, 2.07], [0.27, 1.73, 8.83], [1.42, 7.18, 3.52], [4.17, 8.76, 6.21], [1.91, 7.49, 6.33], [2.62, 0.42, 9.82], [9.66, 8.63, 2.52], [8.88, 1.34, 0.01], [1.91, 4.8, 5.41], [1.06, 0.89, 1.71], [9.05, 3.56, 2.49], [6.63, 6.82, 0.75], [4.36, 4.34, 4.56], [9.02, 6.17, 2.17], [0.65, 6.32, 0.4], [1.4, 8.98, 0.95], [4.15, 1.58, 4.44], [6.81, 1.51, 2.62]], "Sc": [[0.52, 3.52, 4.63], [3.29, 9.4, 10.49], [0.21, 8.07, 10.13], [1.7, 3.63, 9.06], [2.07, 7.2, 1.48], [0.13, 10.05, 2.16], [10.24, 6.94, 3.84], [0.05, 1.4, 10.89], [8.28, 9.42, 4.07]], "Zr": [[2.39, 3.56, 1.32], [5.32, 2.86, 3.42], [5.64, 7.23, 5.3], [4.78, 5.68, 0.39], [6.66, 0.1, 1.06], [10.53, 4.7, 1.12], [3.4, 7.49, 7.94], [0.64, 5.97, 6.9], [8.29, 4.69, 5.52], [3.53, 4.41, 6.69], [5.65, 9.85, 7.15], [8.51, 2.02, 3.66], [9.05, 8.51, 7.05], [7.58, 4.95, 1.29], [1.04, 10.51, 8.5], [6.6, 2.25, 6.84], [6.13, 5.3, 8.32], [7.58, 2.77, 9.98], [9.8, 2.65, 7.59], [2.5, 8.69, 4.82], [3.12, 1.2, 6.2], [8.22, 8.07, 1.25], [4.12, 1.47, 10.82], [8.76, 10.75, 9.34], [2.99, 5.6, 3.78], [4.81, 8.84, 2.32]]}}, "density": {"method": "The volume that VASP's r²SCAN+rVV10 gave after the learned potential's quench.", "known_error": "It was 4% from the measured density (root mean square) in 45 oxide glasses and dense films.", "g_per_cm3": 5.58}, "thermal_conductivity": {"method": "Calculated by the harmonic theory of Allen and Feldman, in r²SCAN+rVV10 without spin, by our plane-wave PAW DFT code. That relaxed the cell's atoms again at its volume, to 0.003 eV/Å, and found its force constants by perturbation theory, at 500 eV and Γ. They were interpolated to 4×4×4 wavevectors, with the long-ranged forces of the Born charges. A mode's diffusivity sums its couplings to the others by the heat flux, and we gave that sum's delta function a Gaussian's standard deviation of 1.2 meV, which is four spacings of the lower half of the modes. The modes have Bose–Einstein statistics, and the structure is frozen at every temperature. Anharmonicity, the long free paths of sound waves, any electrons' heat and a film's interfaces are left out.", "known_error": "It usually reads low, and it failed its check on films. For about 55 bulk oxide glasses at room temperature, it gave a median 0.8 of the measured value, and 0.65 to 1.1 for eight in ten. About a quarter of those were measured as diffusivities, which we multiplied by our own heat capacities. For 19 oxide and nitride films the median was 0.8 too, but that range was 0.5 to 1.6, and it predicted the changes between one laboratory's films no better than assuming none. In–Zn and In–Ga–Zn oxides read 0.45 to 0.75, and no oxide of Hf or Zr could be checked. Other temperatures are nearly unchecked, and the cold values can be much lower still, as Si₃N₄'s was at 100 K.", "at_300_k_w_per_m_k": 0.949, "along_x_y_and_z_at_300_k_w_per_m_k": [1.0, 0.998, 0.845], "by_temperature_w_per_m_k": {"100 K": 0.465, "150 K": 0.654, "200 K": 0.789, "250 K": 0.883, "300 K": 0.949, "400 K": 1.03, "500 K": 1.07, "600 K": 1.1}}, "dielectric_response": {"method": "Perturbation theory in r²SCAN+rVV10 by our DFT code, on a shifted 2×2×2 mesh, with the ions' part from the harmonic modes at Γ. One soft mode can dominate that part in a cell.", "known_error": "These weren't themselves checked against measurements. In 356 oxide cells both constants were a median 2% above those of a method in VASP, whose static constant erred by about 25% against measured oxides. That one was 1.6 to 1.8 times too high for five of nine films with much La or Zr, and only 0.4 to 0.6 of the four highest measured constants, those of Nb₂O₅, SrTa₂O₆, LaLuO₃ and a bismuth borate.", "electronic_dielectric_constant": 6.19, "static_dielectric_constant": 24.7, "mean_born_charges_e": {"Hf": 4.65, "N": -3.39, "O": -2.75, "Sc": 3.88, "Zr": 4.9}}, "notes_on_the_results": {"remarks": ["2 of the 6 melts showed Bragg peaks at first, and ended amorphous only when cooled again, faster."]}, "run_times": ["r²SCAN+rVV10 relaxation, perturbation theory with a field and Allen–Feldman sums in our DFT code (98 atoms): 613 s on 16 vCPUs (AMD EPYC)."]}